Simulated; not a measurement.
{"series": "hfac* + O* → CF3C(O)CC(CF3)O* + OH* (hfac is hexafluoroacetylacetonate, C5HO2F6), on the clean faces of conductors", "what_changes": "the face", "about": "These values are gathered from the members' own records, and the series may have further members that aren't given here. A pair of members is compared in the methods that have both. The methods disagree on it if two put it in opposite orders, each by more than any stated margin, and it's otherwise too close to tell if one is within that margin. Signs are counted likewise. A percentage is null where the mean size is within the margin. Agreement between methods doesn't show that they're right.", "quantities": [{"quantity": "the reaction's energy, in eV", "methods_and_checks": ["Plane-wave PAW DFT. rev-vdW-DF2 made the structures and vibrations, from starts that learned potentials proposed, and r²SCAN+rVV10, optB88-vdW and RPBE are single points on those structures. optB88-vdW is close kin to rev-vdW-DF2, so their agreement shows little, and RPBE has no dispersion, so it binds large fragments too weakly. A star marks what is adsorbed. Each fragment is alone in its cell on a clean face, where a film that grows is crowded and rough. Energies are electronic, with no zero-point energy unless they say so. Against 9 binding energies of H, O and small molecules on Ru, Rh and Ir, derived from measurements, the mean absolute error was 0.33 eV (29% of the mean size) in rev-vdW-DF2, 0.49 (43%) in r²SCAN+rVV10, 0.33 (29%) in optB88-vdW and 0.29 (25%) in RPBE. In rev-vdW-DF2, all of them were too strong. RPBE's error is mostly that of NH₃ and two alkanes, which it binds too weakly or not at all. In rev-vdW-DF2, 7 differences between them of over 0.2 eV (0.61 on average) were 25% off, and 100% had the right sign. So rev-vdW-DF2 missed our pass mark (0.2 eV and 25%, with differences under 50% off and 85% right in sign). Trends between faces are barely tested. No measured case had a halogen, a precursor or a large ligand, or was on Mo or a compound."], "members": [{"member": "Cu(111)", "rev-vdW-DF2": -0.19, "r²SCAN+rVV10": -0.28, "optB88-vdW": -0.12, "RPBE": 0.05}, {"member": "Ir(100)", "rev-vdW-DF2": -0.19, "r²SCAN+rVV10": -0.38, "optB88-vdW": -0.12, "RPBE": -0.11}, {"member": "Ir(111)", "rev-vdW-DF2": 0.17, "r²SCAN+rVV10": 0.23, "optB88-vdW": 0.16, "RPBE": -0.24}, {"member": "Ir(211)", "rev-vdW-DF2": 0.02, "r²SCAN+rVV10": 0.01, "optB88-vdW": 0.02, "RPBE": -0.12}, {"member": "Rh(100)", "rev-vdW-DF2": -0.29, "r²SCAN+rVV10": -0.35, "optB88-vdW": -0.24, "RPBE": -0.3}, {"member": "Rh(111)", "rev-vdW-DF2": 0.48, "r²SCAN+rVV10": 0.55, "optB88-vdW": 0.48, "RPBE": 0.15}, {"member": "Rh(211)", "rev-vdW-DF2": 0.21, "r²SCAN+rVV10": 0.08, "optB88-vdW": 0.28, "RPBE": 0.42}, {"member": "Ru(0001)", "rev-vdW-DF2": 0.75, "r²SCAN+rVV10": 0.89, "optB88-vdW": 0.81, "RPBE": 0.54}], "agreement": {"margin": 0.05, "all methods but RPBE": {"on_each_member's_sign": {"agree": 7, "disagree": 0, "too_close_to_tell": 1}, "on_each_pair's_order": {"agree": 25, "disagree": 1, "too_close_to_tell": 2}}, "all methods": {"on_each_member's_sign": {"agree": 5, "disagree": 1, "too_close_to_tell": 2}, "on_each_pair's_order": {"agree": 19, "disagree": 6, "too_close_to_tell": 3}}, "r²SCAN+rVV10 against rev-vdW-DF2": {"on_each_member's_sign": {"agree": 7, "disagree": 0, "too_close_to_tell": 1}, "on_each_pair's_order": {"agree": 25, "disagree": 0, "too_close_to_tell": 3}, "mean_difference": -0.0262, "mean_absolute_difference_as_percent_of_the_mean_size": 32.6, "mean_absolute_difference_in_changes_between_members_as_percent_of_their_mean_size": 31.8}, "optB88-vdW against rev-vdW-DF2": {"on_each_member's_sign": {"agree": 7, "disagree": 0, "too_close_to_tell": 1}, "on_each_pair's_order": {"agree": 26, "disagree": 0, "too_close_to_tell": 2}, "mean_difference": 0.0388, "mean_absolute_difference_as_percent_of_the_mean_size": 14.3, "mean_absolute_difference_in_changes_between_members_as_percent_of_their_mean_size": 9.4}, "RPBE against rev-vdW-DF2": {"on_each_member's_sign": {"agree": 5, "disagree": 1, "too_close_to_tell": 2}, "on_each_pair's_order": {"agree": 20, "disagree": 5, "too_close_to_tell": 3}, "mean_difference": -0.0712, "mean_absolute_difference_as_percent_of_the_mean_size": 70.9, "mean_absolute_difference_in_changes_between_members_as_percent_of_their_mean_size": 68.9}}}, {"quantity": "the barrier, as the rise from the reactants to the highest of them, the top and the products, in eV", "methods_and_checks": ["Plane-wave PAW DFT. rev-vdW-DF2 made the structures and vibrations, from starts that learned potentials proposed, and r²SCAN+rVV10, optB88-vdW and RPBE are single points on those structures. optB88-vdW is close kin to rev-vdW-DF2, so their agreement shows little, and RPBE has no dispersion, so it binds large fragments too weakly. A star marks what is adsorbed. Each fragment is alone in its cell on a clean face, where a film that grows is crowded and rough. Energies are electronic, with no zero-point energy unless they say so. Against 15 barriers of small molecules on Ru, Rh, Ir and NiAl, derived from measurements (three are those of functionals that match molecular beams, one of them RPBE), the mean absolute error was 0.41 eV (46% of the mean size) in rev-vdW-DF2, 0.50 (55%) in r²SCAN+rVV10, 0.35 (39%) in optB88-vdW and 0.16 (18%) in RPBE. On average rev-vdW-DF2 put the 7 from the gas 0.56 eV (77%) too low, the 5 splittings on the surface 0.29 eV (31%) too low and the 3 recombinations 0.28 eV (22%) too high. In rev-vdW-DF2, 29 differences between them of over 0.2 eV (0.87 on average) were 58% off, and 86% had the right sign. So rev-vdW-DF2 missed our pass mark (0.2 eV and 25%, with differences under 50% off and 85% right in sign). RPBE met it. Trends between faces are barely tested. No measured case had a halogen, a precursor or a large ligand, or was on Mo or a silicide."], "members": [{"member": "Cu(111)", "rev-vdW-DF2": 0.71, "r²SCAN+rVV10": 0.77, "optB88-vdW": 0.77, "RPBE": 0.87}, {"member": "Ir(100)", "rev-vdW-DF2": 0.94, "r²SCAN+rVV10": 0.98, "optB88-vdW": 1.02, "RPBE": 1.03}, {"member": "Ir(111)", "rev-vdW-DF2": 1.19, "r²SCAN+rVV10": 1.37, "optB88-vdW": 1.16, "RPBE": 0.74}, {"member": "Ir(211)", "rev-vdW-DF2": 1.72, "r²SCAN+rVV10": 1.85, "optB88-vdW": 1.72, "RPBE": 1.77}, {"member": "Rh(100)", "rev-vdW-DF2": 1.16, "r²SCAN+rVV10": 1.28, "optB88-vdW": 1.22, "RPBE": 1.19}, {"member": "Rh(111)", "rev-vdW-DF2": 1.44, "r²SCAN+rVV10": 1.65, "optB88-vdW": 1.42, "RPBE": 1.03}, {"member": "Rh(211)", "rev-vdW-DF2": 1.37, "r²SCAN+rVV10": 1.56, "optB88-vdW": 1.37, "RPBE": 0.92}, {"member": "Ru(0001)", "rev-vdW-DF2": 1.93, "r²SCAN+rVV10": 2.13, "optB88-vdW": 1.9, "RPBE": 1.57}], "agreement": {"margin": 0.05, "all methods but RPBE": {"on_each_member's_sign": {"agree": 8, "disagree": 0}, "on_each_pair's_order": {"agree": 26, "disagree": 1, "too_close_to_tell": 1}}, "all methods": {"on_each_member's_sign": {"agree": 8, "disagree": 0}, "on_each_pair's_order": {"agree": 18, "disagree": 7, "too_close_to_tell": 3}}, "r²SCAN+rVV10 against rev-vdW-DF2": {"on_each_member's_sign": {"agree": 8, "disagree": 0}, "on_each_pair's_order": {"agree": 27, "disagree": 0, "too_close_to_tell": 1}, "mean_difference": 0.141, "mean_absolute_difference_as_percent_of_the_mean_size": 10.8, "mean_absolute_difference_in_changes_between_members_as_percent_of_their_mean_size": 16.0}, "optB88-vdW against rev-vdW-DF2": {"on_each_member's_sign": {"agree": 8, "disagree": 0}, "on_each_pair's_order": {"agree": 26, "disagree": 0, "too_close_to_tell": 2}, "mean_difference": 0.015, "mean_absolute_difference_as_percent_of_the_mean_size": 2.7, "mean_absolute_difference_in_changes_between_members_as_percent_of_their_mean_size": 10.8}, "RPBE against rev-vdW-DF2": {"on_each_member's_sign": {"agree": 8, "disagree": 0}, "on_each_pair's_order": {"agree": 19, "disagree": 6, "too_close_to_tell": 3}, "mean_difference": -0.167, "mean_absolute_difference_as_percent_of_the_mean_size": 19.1, "mean_absolute_difference_in_changes_between_members_as_percent_of_their_mean_size": 64.9}}}]}